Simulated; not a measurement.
{"conductor": "CoSi2 (fluorite)", "grain_boundary": "asymmetric 22.6° boundary (13 -11 3)/(7 13 -9) (Σ13)", "series": ["Asymmetric high-angle grain boundaries in CoSi2 (fluorite)", "The asymmetric 22.6° boundary (13 -11 3)/(7 13 -9) (Σ13) in cubic conductors"], "method_of_the_energies": "Plane-wave PAW DFT in our DFT code, at 0 K, without vibrations or spin–orbit coupling. The periodic cell has 318 atoms, and two boundaries about 16 Å apart, which an inversion makes alike. r²SCAN relaxed its atoms (to 0.015 eV/Å, on a coarser mesh, and without the program's test for saddles) and its third vector. The energies are single points on a mesh of 18 k-points in the whole zone, in a single layer along the normal, with a Gaussian smearing of 0.15 eV extrapolated to none, and with the search for lower electronic states on. Those in PBEsol and RPBE are on r²SCAN's structures, scaled evenly to each method's own bulk volume. The plane waves fade out smoothly around 510 eV in r²SCAN, 450 eV in PBEsol and 450 eV in RPBE. The boundary's energy is the excess over the perfect crystal, on the same k-points in the plane, so that much of their error cancels.", "method_of_the_resistance": "Landauer transmission at zero bias between two semi-infinite perfect crystals, from plane-wave PAW DFT in our DFT code, in r²SCAN, PBEsol and LAK (the meta-GGA of Lebeda, Aschebrock and Kümmel), all on one structure. The junction's potential comes from a slab of 451 atoms, with about 15 Å or more of each crystal, k-points that span 38 Å or more, a Gaussian smearing of 0.1 eV and no search for lower electronic states. Each crystal's potential comes from a bulk run of its own. The plane waves fade out smoothly around 510 eV in r²SCAN, 390 eV in PBEsol and 570 eV in LAK. The conductance per area, G, is averaged over the electrons' energies at 300 K, with the atoms at rest, and is summed over 42 inequivalent k-points in r²SCAN, on a fixed mesh of 10×8. With G₁ and G₂ the perfect crystals' ballistic conductances, the specific resistance is 1/G − (1/G₁ + 1/G₂)/2, a formula that takes the arriving electrons' directions to be randomised. 1 fΩ m² is 10⁻¹⁵ Ω m². The junction is one boundary of the periodic cell, cut midway to the next on each side, and not relaxed again. The program's second, refined self-consistent run was left out.", "structure_found_by": "Learned potentials only proposed the structures. 4 independent searches, and one more from their best, made 9,358 trials on the learned PET-MAD-XS, many with annealing, that varied the grains' slide and the boundary's number of atoms, and exchanged unlike atoms, at the crystal's own composition. The learned PET-MAD ranked the best, and another learned potential annealed the lowest again. r²SCAN relaxed 19 candidates, and this is the lowest that ended soundly, as the relaxation's mesh ranked them. No larger repeat was tried, and the search kept the boundary to a layer about 10 Å thick.", "tests": "These tests began from our usual meshes, which have a single layer of k-points along the normal. We tested one randomly drawn high-angle boundary in each of nine conductors, in r²SCAN. Grains about 1.7 times as thick changed the energy by at most 3%. Outside MoSi2, they changed the resistance by 4% in Cu and by under 2% in the rest. In six, 18 Å of each crystal in place of 11, and a finer sum over k-points, each changed the resistance by under 1%. MoSi2's changed by 7% with a longer slab and by 2% with a finer sum. Searches twice as long, from other seeds, changed the energy by at most 1.9% for eight boundaries in elemental metals and eight in compounds, but two of their resistances by 5 and 9%. For one boundary each in CoAl, RhAl, IrAl, NiSi and NiSi2, 22 Å of each crystal in place of 15 changed the resistance by at most 0.4%, though a crystal's potential had strayed by up to 0.5 eV. On 15 ordered grain boundaries in 11 conductors, 25 Å of each crystal in the slab changed the resistance by at most 0.5%. As a second code, SIESTA with TBtrans repeated 21 of our smaller general boundaries and faults in PBEsol, on the same structures and by the same formula. Of those, 9 had guests, and all were drawn at random. Our DFT code's whole resistance differed from SIESTA's by a median 0.9%, and by at most 19%.", "lab_check": "We found no usable measurement of the resistance of a boundary or fault in such a compound. On elemental metals' clean boundaries this method missed its lab check, as in earlier studies, since real polycrystals resisted up to several times as much. These energies haven't been compared with measurements.", "geometry": {"chosen": "At random, from the boundaries with unlike planes on the two sides that fit a small periodic cell, are turned by over 15° and lie over 10° from a symmetric one, leaving out those near Σ3 to Σ11. It stands for a general boundary, but isn't a draw from a real film's.", "lower grain": {"plane": "(13 -11 3)", "along_x": "[-1 -2 -3]"}, "upper grain": {"plane": "(7 13 -9)", "along_x": "[-2 -1 -3]"}, "disorientation_deg": 22.6, "that_smallest_equivalent_rotation's_axis_from_the_boundary's_normal_deg": 41, "sigma": 13, "largest_strain_of_either_grain_in_the_plane_percent": 0.0, "r²SCAN_lattice_constants_A": [5.316, 5.316, 5.316]}, "doubts": ["Some of these results are doubtful; see the notes after them."], "energy_J_m2": {"r²SCAN": 1.11, "PBEsol": 1.01, "RPBE": 0.91}, "resistance": {"r²SCAN": {"specific_resistance_fOhm_m2": 1.98, "conductance_per_fOhm_m2": 0.3105, "perfect_crystal's_ballistic_conductance_per_fOhm_m2": {"lower grain": 0.803, "upper grain": 0.816}, "percent_of_channels_reflected": {"lower grain": 61.3, "upper grain": 61.9}, "percent_that_must_reflect_for_want_of_a_channel_at_the_same_wavevector_of_this_cell": {"lower grain": 2.0, "upper grain": 4.0}, "change_in_the_resistance_on_every_other_k_point_percent": 0.2}, "PBEsol": {"specific_resistance_fOhm_m2": 1.88, "conductance_per_fOhm_m2": 0.322, "perfect_crystal's_ballistic_conductance_per_fOhm_m2": {"lower grain": 0.81, "upper grain": 0.822}, "percent_of_channels_reflected": {"lower grain": 60.2, "upper grain": 60.8}, "percent_that_must_reflect_for_want_of_a_channel_at_the_same_wavevector_of_this_cell": {"lower grain": 2.0, "upper grain": 4.0}, "change_in_the_resistance_on_every_other_k_point_percent": 0.5}, "LAK": {"specific_resistance_fOhm_m2": 2.1, "conductance_per_fOhm_m2": 0.2992, "perfect_crystal's_ballistic_conductance_per_fOhm_m2": {"lower grain": 0.796, "upper grain": 0.811}, "percent_of_channels_reflected": {"lower grain": 62.4, "upper grain": 63.1}, "percent_that_must_reflect_for_want_of_a_channel_at_the_same_wavevector_of_this_cell": {"lower grain": 2.0, "upper grain": 4.0}, "change_in_the_resistance_on_every_other_k_point_percent": 0.3}}, "its_range_across_methods_as_percent_of_their_mean": 10.9, "resistivity_that_one_such_boundary_across_a_line_every_10_nm_would_add_uOhm_cm": {"r²SCAN": 19.8, "PBEsol": 18.8, "LAK": 21.0}, "resistance_over_that_of_a_wall_that_scatters_every_electron_at_random": {"r²SCAN": 1.6, "PBEsol": 1.5, "LAK": 1.7}, "copper_by_the_same_methods": {"of": "the same boundary", "specific_resistance_fOhm_m2": {"r²SCAN": 0.182, "PBEsol": 0.183, "LAK": 0.185}, "this_one's_over_that": {"r²SCAN": 11, "PBEsol": 10, "LAK": 11}}, "another_form_of_this_boundary": {"about": "In r²SCAN, the next form, as the relaxation's mesh ranked them.", "energy_J_m2": 1.16, "specific_resistance_fOhm_m2": 1.84}, "the_boundary": {"about": "In r²SCAN, against the perfect crystal with as many atoms. An atom is disturbed if its dozen or so nearest neighbours lie, as a root mean square, over 0.23 Å from their places on either side, where one of the wrong element counts as missing.", "repeat's_area_A2": 122.1, "excess_volume_A3_per_A2": 0.08, "disturbed_atoms_per_nm2": 52.4, "thickness_of_their_layer_A": 7.3, "change_in_pairs_within_2.48_A_per_nm2": {"Si–Si": 9.0, "Si–Co": -11.5, "Co–Co": 0.0}, "shortest_distances_A": {"Si–Si": {"here": 2.36, "in_the_bulk": 2.66}, "Si–Co": {"here": 2.14, "in_the_bulk": 2.3}, "Co–Co": {"here": 2.57, "in_the_bulk": 3.76}}, "roomiest_hole's_distance_to_its_atoms_A": {"here": 2.3, "in_the_bulk": 2.3}}, "structure": {"repeat_in_the_plane_A": [[9.9445, 0.0, 0.0], [-2.131, 12.2826, 0.0]], "lower_crystal": {"fills_the_heights_below_A": 0.0, "vectors_A": [[-9.9445, 0.0, 0.0], [2.131, -12.2826, 0.0], [-2.131, 3.0809, 0.3074]], "atoms_A": [["Co", 2.131, 1.52, -0.461], ["Si", 0.0, 2.3, -0.077], ["Si", -4.262, 3.861, 0.692]]}, "atoms_between_A": [["Si", 7.807, 9.993, 0.048], ["Co", 7.801, 7.691, 0.122], ["Si", 7.843, 5.382, 0.282], ["Si", 7.827, 0.781, 0.385], ["Co", 5.664, 10.763, 0.414], ["Si", 5.654, 8.451, 0.474], ["Si", 5.717, 3.869, 0.761], ["Co", 5.701, 1.574, 0.798], ["Si", 3.538, 11.55, 0.812], ["Si", 3.524, 6.945, 0.935], ["Co", 3.593, 4.649, 1.163], ["Si", 3.564, 2.347, 1.192], ["Si", 1.404, 10.039, 1.277], ["Co", 1.384, 7.727, 1.307], ["Si", 1.431, 5.419, 1.472], ["Si", 1.433, 0.837, 1.659], ["Co", -0.719, 10.806, 1.706], ["Si", -0.741, 8.497, 1.754], ["Si", -0.682, 3.897, 1.969], ["Co", 9.24, 1.581, 2.043], ["Si", 7.08, 11.568, 2.051], ["Si", 7.089, 6.96, 2.159], ["Co", 7.136, 4.696, 2.398], ["Si", 7.124, 2.391, 2.412], ["Si", 4.928, 10.054, 2.451], ["Co", 4.941, 7.731, 2.557], ["Si", 5.001, 5.437, 2.798], ["Si", 2.83, 8.584, 2.833], ["Si", 4.98, 0.906, 2.847], ["Co", 2.81, 10.901, 2.908], ["Si", 2.897, 3.988, 3.229], ["Co", 2.857, 1.695, 3.292], ["Si", 0.664, 11.666, 3.334], ["Si", 0.661, 7.03, 3.376], ["Co", 0.759, 4.724, 3.566], ["Si", 0.697, 2.42, 3.689], ["Si", -1.422, 10.117, 3.745], ["Co", 8.447, 7.738, 3.849], ["Si", 8.572, 5.435, 4.051], ["Si", 6.383, 8.492, 4.068], ["Si", 8.527, 0.88, 4.089], ["Co", 6.358, 10.761, 4.103], ["Si", 4.29, 11.653, 4.472], ["Co", 6.399, 1.726, 4.493], ["Si", 6.48, 4.018, 4.497], ["Si", 4.207, 7.103, 4.606], ["Co", 2.097, 7.999, 4.871], ["Si", 4.246, 2.481, 4.89], ["Si", 2.097, 10.239, 4.915], ["Si", 2.157, 5.678, 5.043], ["Co", 4.378, 4.835, 5.096], ["Si", -0.058, 8.684, 5.273], ["Si", 2.13, 0.988, 5.32], ["Co", -0.058, 10.984, 5.532], ["Si", 7.651, 11.7, 5.69], ["Si", 0.212, 4.035, 5.705], ["Co", 0.022, 1.694, 5.8], ["Si", 7.68, 7.009, 5.962], ["Si", 5.667, 9.701, 6.03], ["Si", 7.927, 2.459, 6.123], ["Co", 7.937, 4.699, 6.207], ["Si", 5.636, 0.936, 6.331], ["Si", 3.471, 8.706, 6.517], ["Co", 5.368, 7.279, 6.645], ["Co", 3.903, 10.94, 6.723], ["Si", 3.358, 3.8, 6.818], ["Si", 1.327, 7.443, 6.876], ["Si", 1.774, 11.448, 7.018], ["Si", 5.855, 5.005, 7.024], ["Co", 3.523, 1.467, 7.109], ["Co", 1.672, 5.237, 7.2], ["Si", -1.39, 10.243, 7.333], ["Co", -0.766, 8.111, 7.387], ["Si", -0.504, 5.851, 7.46], ["Si", 1.252, 1.609, 7.759], ["Si", 7.614, 0.381, 7.788], ["Co", 6.377, 10.667, 7.846], ["Si", 3.392, 6.858, 7.989], ["Si", 6.933, 8.388, 8.055], ["Co", 0.027, 11.714, 8.234], ["Si", 4.876, 2.776, 8.469], ["Si", 8.262, 4.016, 8.487], ["Co", 9.03, 1.873, 8.486], ["Co", 5.484, 0.565, 8.512], ["Si", 0.64, 9.499, 8.598], ["Si", 4.211, 10.708, 8.899], ["Co", 2.671, 3.045, 8.957], ["Si", 7.792, 12.012, 9.057], ["Si", 5.57, 6.448, 9.177], ["Si", 2.064, 5.152, 9.334], ["Co", 6.205, 4.256, 9.34], ["Si", 3.403, 0.856, 9.485], ["Si", -0.823, 7.551, 9.609], ["Si", 6.978, 2.039, 9.64], ["Co", -0.12, 5.339, 9.666], ["Si", 0.518, 3.131, 9.866], ["Si", 2.714, 8.714, 9.976], ["Si", 6.299, 9.983, 10.108], ["Co", 3.481, 6.613, 10.17], ["Co", 6.984, 7.806, 10.303], ["Si", 4.159, 4.398, 10.36], ["Si", -0.105, 11.15, 10.489], ["Si", 7.679, 5.597, 10.551], ["Co", 0.6, 8.96, 10.752], ["Si", 5.549, 0.044, 10.781], ["Si", 9.095, 1.268, 10.945], ["Si", 1.265, 6.791, 10.994], ["Co", 4.134, 10.136, 10.993], ["Co", 7.693, 11.394, 11.25], ["Si", 4.907, 7.992, 11.295], ["Si", 2.701, 2.46, 11.325], ["Si", -1.555, 9.195, 11.536], ["Co", 3.429, 0.287, 11.639], ["Si", 6.272, 3.647, 11.643], ["Co", 6.991, 1.47, 11.833], ["Si", 2.01, 10.379, 11.908], ["Si", -0.129, 4.815, 11.957], ["Co", 0.569, 2.63, 12.113], ["Si", 5.569, 11.559, 12.144], ["Si", 3.452, 6.012, 12.378], ["Si", 1.29, 0.469, 12.464], ["Co", 4.137, 3.808, 12.518], ["Si", 6.986, 7.218, 12.578], ["Co", 7.688, 5.034, 12.772], ["Si", 4.875, 1.657, 12.778], ["Si", 0.594, 8.392, 12.974], ["Si", 8.403, 2.85, 13.033], ["Co", 1.293, 6.19, 13.163], ["Si", 4.145, 9.584, 13.246], ["Si", 1.99, 4.009, 13.352], ["Co", 4.876, 7.41, 13.498], ["Si", 7.689, 10.8, 13.502], ["Si", 5.566, 5.221, 13.674], ["Co", 8.395, 8.614, 13.75], ["Si", 1.303, 11.967, 13.866], ["Si", -0.846, 6.425, 13.971], ["Si", 6.989, 0.893, 14.099], ["Co", 2.018, 9.788, 14.111], ["Si", 2.725, 7.605, 14.324], ["Co", 5.558, 10.996, 14.369], ["Si", 0.583, 2.079, 14.394], ["Si", 6.281, 8.827, 14.62], ["Co", -0.836, 12.182, 14.68], ["Si", 4.146, 3.253, 14.752], ["Si", -0.127, 10.007, 14.924], ["Co", 4.871, 1.076, 14.998], ["Si", 7.693, 4.467, 15.029], ["Si", 3.44, 11.189, 15.247], ["Co", 8.403, 2.29, 15.26], ["Si", 1.308, 5.643, 15.39], ["Si", 9.109, 0.113, 15.51], ["Co", 2.008, 3.456, 15.582], ["Si", 4.858, 6.835, 15.712], ["Si", 2.728, 1.286, 15.829], ["Co", 5.563, 4.654, 15.898], ["Si", 8.406, 8.049, 15.995], ["Si", 6.281, 2.483, 16.132], ["Co", -0.835, 5.866, 16.192], ["Si", 2.019, 9.218, 16.333]], "upper_crystal": {"fills_the_heights_above_A": 16.371, "vectors_A": [[-9.9445, 0.0, 0.0], [2.131, -12.2826, 0.0], [3.5516, 1.1913, 0.3074]], "atoms_A": [["Co", 8.405, 8.608, 13.758], ["Si", 6.274, 8.813, 14.604], ["Si", 2.012, 9.224, 16.295]]}}, "notes_on_the_results": {"doubts": ["In PBEsol: a crystal's potential in the slab strays from its bulk's by over 0.15 eV somewhere, so the slab may be too short."]}, "run_times": ["r²SCAN relaxation of the bulk, in our DFT code (3 atoms): 9 s on 16 vCPUs (AMD EPYC).", "search for the boundary's low forms, on the learned potentials PET-MAD-XS and PET-MAD, 5 runs: 7,309 to 7,374 s each on 32 vCPUs (AMD EPYC, Intel Xeon).", "anneals by molecular dynamics, and relaxations with a learned potential, and not DFT, 3 runs (306 to 318 atoms): 390 to 440 s each on one shared H100.", "r²SCAN relaxation of a form of the boundary, in our DFT code, 19 runs (288 to 321 atoms): 13 to 29 s each on one H100.", "r²SCAN single points of the grains' perfect crystals, in our DFT code, 2 runs (3 atoms): 7 to 17 s each on one H100.", "r²SCAN single point of the bicrystal, in our DFT code, 2 runs (300 to 318 atoms): 72 to 78 s each on one H100.", "PBEsol relaxation of the bulk, in our DFT code (3 atoms): 7 s on 16 vCPUs (AMD EPYC).", "PBEsol single point of the bicrystal, in our DFT code (318 atoms): 39 s on one H100.", "PBEsol single points of the grains' perfect crystals, in our DFT code (3 atoms): 12 s on one H100.", "RPBE relaxation of the bulk, in our DFT code (3 atoms): 10 s on 16 vCPUs (AMD EPYC).", "RPBE single point of the bicrystal, in our DFT code (318 atoms): 40 s on one H100.", "RPBE single points of the grains' perfect crystals, in our DFT code (3 atoms): 14 s on one H100.", "r²SCAN transmission in our DFT code, 2 runs (442 to 451 atoms): 237 to 240 s each on one H100.", "PBEsol transmission in our DFT code (451 atoms): 224 s on one H100.", "LAK transmission in our DFT code (451 atoms): 567 s on one H100."]}